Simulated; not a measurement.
{"formula": "Sc7P3", "space_group": "P6_3mc", "property": "surface energy and work function", "of": {"face": "(1 0 -1 0)", "termination": "Sc, with 2 Sc at 0.42 Å beneath it as cut"}, "method": {"name": "r²SCAN on a slab", "program": "dft", "known_error": "In our r²SCAN tests on four faces of Fe and Ni, work functions were 0.25 to 1.0 eV too low, and Fe's mean surface energy matched measurement; other magnets' are untested."}, "notes": ["Those differ slightly, which adds to the error of any difference between the runs, and can by itself fail a check.", "The slab was started in the crystal's magnetic order, and no other was tried at the face.", "The surface stress is rough: in our test on one face of a metal, it went from 0.8 to 1.9 N/m with the mesh and the thickness.", "The cut breaks 31.4 Sc–Sc (3.04 to 3.47 Å) and 15.7 Sc–P (2.63 to 3.03 Å) bonds per nm², for the two new faces together.", "The slab is bare and stoichiometric. A learned potential (PET-OMat) chose its cut and starting positions, from which r²SCAN relaxed it. A reconstruction may have been missed, and no other thickness was tried."], "caution": "Some of these results are doubtful; see the notes after them.", "values": {"surface_energy_J_per_m2": 1.38, "work_function_eV": 3.04, "tensile_surface_stress_averaged_over_directions_N_per_m": -0.1, "outer_atoms_move_out_from_slab_middle_A": {"Sc": -0.23}}, "structure": {"cell": {"a": 8.97, "c": 5.675}, "sites": [["Sc", "2b", "1/3", "2/3", 0], ["Sc", "6c", 0.1237, 0.8763, 0.1715], ["Sc", "6c", 0.4651, 0.5349, 0.4356], ["P", "6c", 0.1915, 0.8085, 0.728]], "relaxed_in": "r²SCAN", "starting_structure": "a calculated one from the Materials Project", "slab": {"atoms": 40, "thickness_A": 15.5, "surface_cell": {"a": 5.67, "b": 8.97, "gamma": 90.0}}}, "ground_state": {"method": "r²SCAN", "program": "dft", "energy_above_hull_meV_per_atom": 9, "magnetic_order": "ferromagnetic", "kind_of_order_is_decided_in_this_method": false}, "notes_on_the_results": {"notes": ["The final run, on a finer mesh than the relaxation's, leaves forces of up to 0.09 eV/Å, so the moves are rough.", "The remaining notes are on the crystal's structure and ground state.", "The magnetic order is undecided, since a rougher run with opposed spins, which are slight within the atomic spheres, ended near or below parallel spins and wasn't followed up. DFT often gives a metal weak moments that the real one lacks, so this one's may not be real."]}, "run_times": {"this_property": ["The learned potential PET-OMat, first guess at the structure, which DFT may not use (20 atoms): 11 s on 4 vCPUs (AMD EPYC).", "The learned potential PET-OMat, screening and relaxations of candidate slabs, 4 runs: from 60 s (at most 152 atoms, 2 faces) to 2.4 min (at most 96 atoms, 9 faces) on 16 vCPUs (Intel Xeon), summing to 5.8 min.", "r²SCAN relaxation in a fixed cell, 4 runs (spin-polarised, cell with vacuum): from 2.2 min (40 atoms, 25 k-points, 6 steps) to 30 min (60 atoms, 25 k-points, 7 steps) on 16 vCPUs (AMD EPYC), summing to 54 min.", "r²SCAN single point, 6 runs (spin-polarised): from 63 s (20 atoms, 588 k-points) to 6.5 min (40 atoms, 70 k-points, cell with vacuum) on 16 vCPUs (AMD EPYC), summing to 24 min.", "r²SCAN single point (80 atoms, 28 k-points, spin-polarised, cell with vacuum): 8.6 min on 32 vCPUs (AMD EPYC).", "r²SCAN relaxation in a fixed cell (80 atoms, 15 k-points, spin-polarised, cell with vacuum, 6 steps): 3.2 h on 16 vCPUs (AMD EPYC).", "r²SCAN single point, 2 runs (60 atoms, 49 k-points, spin-polarised, cell with vacuum): 44 to 77 min each on 16 vCPUs (AMD EPYC).", "Together these used 110 vCPU-hours.", "These runs were for 5 cuts of its faces together."]}}